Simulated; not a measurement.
{"material": "amorphous SiO₂/largely crystalline HfO₂ with an oxide layer of 75% Li and 25% Eu", "family": "dipole layers between amorphous silica and largely crystalline hafnia", "design": {"dopant": "Li", "codopant": "Eu", "share": 25}, "added_cations_1e14_per_cm2": {"Eu": 1.81, "Li": 5.44}, "method": "Learned potentials made this structure. NEP89 quenched the two films, and PET-MAD relaxed them, and then, with every mass set to 25 u, melted the middle of the stack at 5000 K, held it at 3200 K for 4.5 ps, cooled it to 1400 K in 9 ps and then to 100 K, and relaxed it. r²SCAN in VASP at 420 eV (PAW, Γ point, dipole correction) then relaxed it for up to 12 steps, towards 0.12 eV/Å. Atoms tagged 0 stayed where the potentials put them, and those tagged 2 moved as one body. A threshold shift is the vacuum step of a blank, which is the same stack with a layer of HfO₂, less this stack's. The learned potential is poor for open 4f shells, so it melted Y in place of Eu, and only the DFT relaxation tells the two apart. There Eu is trivalent, with its 4f electrons held in the core, so their levels are left out of the gap. Our DFT code has no PAW file of Eu, Gd or Yb with 4f in the core, so VASP calculated these cells. The undoped ones are our DFT code's.", "check_against_measurements": "This method missed its check: for six elements, differences between mean shifts were 0.32 V off, where 0.25 was allowed and predicting no change gives 0.44. That supports a large change's direction, and not its size. The other quantities are unchecked. No measured shift was compared for Eu. No measured shift was compared for Li.", "limits": "There is no silicon channel, gate metal or fixed charge, and the layer was put at the interface by hand. The potentials have no explicit long-range electrostatics. PET-MAD's energies favour large dipoles more than r²SCAN's do, so it probably exaggerates differences between layers. The slab's free faces can set its gap. The melt's height is fixed by an assumed volume for each oxide, which the added thickness mostly repeats.", "note": "This is one small glass. Its step scatters from glass to glass by 0.6 to 1.2 V, depending on the layer, so only the mean of many is a prediction. A state's shares are of its weight inside VASP's PAW spheres, and another division would give other shares.", "zero_of_the_shifts": "The blank only adds HfO₂ to HfO₂, which should shift nothing, yet its vacuum step lies 0.26 ± 0.05 V from that of the stack with no layer, for an unknown cause. So the zero of these shifts is unsure by about that much, and those from the blank were mostly more negative than the measured ones.", "threshold_shift_of_all_cells_V": {"mean": -0.708, "standard_error": 0.075, "cells": 128, "mean_from_the_stack_with_no_layer": -0.443}, "r2SCAN": {"vacuum_step_hafnia_less_silica_eV": -1.296, "slab_gap_eV": 4.135, "highest_filled_state_shares": {"Si": 0.0, "O": 0.88, "Hf": 0.12, "Li": 0.0, "Eu": 0.0}, "lowest_empty_state_shares": {"Si": 0.0, "O": 0.13, "Hf": 0.86, "Li": 0.0, "Eu": 0.0}, "threshold_shift_V": -0.33, "largest_force_left_eV_per_angstrom": 0.197, "dopants": {"Eu": {"effective_coordination_number": 5.43, "oxygen_bond_angstrom": 2.349, "share_of_its_oxygens_on_Si": 0.77, "share_of_its_oxygens_on_Hf": 0.54}, "Li": {"effective_coordination_number": 3.2, "oxygen_bond_angstrom": 1.987, "share_of_its_oxygens_on_Si": 0.53, "share_of_its_oxygens_on_Hf": 0.53}}, "Si_O_Si_bridges": 40, "oxygens_on_one_Si": 16, "O_O_bonds": 0}, "structure_from_the_learned_potentials": {"cell_angstrom": [10.5, 10.5, 28.0], "elements": "Si Si O O Si O O Si O Si Si Si O O O O Si Si O O O O Si O O O O O Si O Si O O O O O Si O Si O Si O O O O O O O O O Si O Si Si Si Si O Si O O O O O Si Si O O O O O O Si O O O O O O Hf O O O O O Hf O O Hf O Hf O O Hf O O O Hf Hf O Hf Hf O O Hf O O O O Hf Hf O Hf Hf Hf O O O O Hf O O O O O O O Hf O Hf Hf O O Hf O O O O Hf Hf Hf O Hf O O O Li Eu Li O Li O Li Li Eu O O O Li", "tags": "10011110111001011101001010100101101010011100011111101000111000010011101011221221211222222111112112122221121222212121111222111111212221212121112211111111111111", "positions_angstrom": [[4.447, 3.813, 15.708], [10.06, 7.42, 6.362], [2.42, 7.739, 7.5], [3.537, 8.084, 9.837], [0.585, 9.081, 11.596], [0.738, 3.344, 9.644], [6.88, 6.104, 10.122], [6.4, 3.985, 6.908], [6.761, 9.058, 12.94], [10.053, 1.118, 13.132], [7.467, 2.779, 11.068], [7.18, 6.887, 6.055], [9.618, 8.591, 7.413], [2.058, 8.56, 12.019], [2.889, 2.609, 8.424], [0.699, 9.538, 10.032], [1.164, 2.6, 11.036], [7.232, 4.648, 9.679], [6.654, 5.325, 5.965], [9.25, 8.203, 14.288], [2.307, 5.9, 5.704], [6.117, 7.909, 5.325], [3.4, 4.672, 11.554], [0.992, 3.598, 6.898], [6.25, 3.387, 10.189], [8.722, 7.001, 5.496], [9.949, 7.909, 11.742], [6.251, 1.048, 8.472], [8.091, 9.01, 7.778], [4.504, 4.877, 12.695], [3.432, 8.661, 8.35], [1.962, 1.211, 10.612], [2.018, 0.149, 15.645], [0.709, 1.144, 8.345], [8.527, 3.958, 10.55], [4.889, 4.062, 7.477], [10.168, 2.932, 15.332], [2.571, 5.163, 8.179], [4.986, 8.916, 5.95], [8.04, 6.378, 12.72], [1.595, 0.217, 9.34], [10.408, 5.887, 13.57], [0.806, 8.001, 5.458], [0.138, 6.085, 7.122], [6.625, 2.439, 6.327], [4.433, 10.44, 13.122], [7.698, 1.214, 10.693], [10.069, 2.003, 16.679], [8.606, 0.724, 13.809], [10.299, 2.18, 11.864], [3.198, 7.648, 11.342], [2.778, 10.134, 8.343], [9.467, 7.087, 13.125], [1.266, 2.675, 8.233], [3.678, 4.028, 8.544], [6.469, 0.862, 6.847], [2.671, 6.143, 11.453], [5.369, 9.49, 12.252], [7.298, 3.048, 12.62], [7.447, 4.266, 8.107], [7.717, 10.283, 6.791], [4.834, 8.659, 7.556], [3.55, 8.438, 5.263], [6.791, 0.221, 9.787], [1.484, 5.181, 6.953], [7.299, 7.582, 7.541], [2.15, 3.606, 11.912], [7.77, 9.481, 9.304], [0.25, 10.257, 12.636], [5.354, 0.035, 5.922], [4.62, 7.944, 12.155], [2.321, 7.546, 5.885], [0.614, 4.208, 15.633], [10.43, 4.044, 18.498], [3.78, 4.322, 22.686], [6.226, 7.817, 22.734], [7.875, 0.738, 19.033], [6.545, 6.065, 20.921], [7.662, 0.817, 21.201], [4.299, 0.666, 17.068], [3.825, 6.062, 20.725], [8.779, 3.557, 14.836], [8.454, 5.688, 16.85], [9.079, 9.564, 20.725], [7.663, 4.316, 21.208], [9.033, 7.817, 22.682], [3.779, 0.818, 22.677], [2.414, 7.814, 21.203], [6.221, 0.812, 22.726], [3.91, 0.24, 15.071], [3.888, 8.746, 15.594], [3.228, 4.857, 15.901], [6.504, 0.652, 17.441], [0.496, 9.38, 17.565], [9.027, 0.819, 22.678], [5.632, 10.072, 10.734], [5.171, 7.742, 16.74], [10.327, 6.064, 22.31], [2.233, 2.573, 17.293], [2.414, 4.316, 21.208], [5.079, 9.563, 22.305], [6.544, 2.567, 20.919], [1.299, 9.565, 20.923], [6.839, 4.614, 17.239], [4.407, 2.422, 14.881], [6.224, 4.312, 22.737], [5.568, 6.033, 17.726], [9.073, 2.57, 20.725], [5.076, 6.063, 22.313], [2.411, 0.817, 21.206], [3.824, 2.573, 20.727], [1.655, 4.608, 17.376], [7.666, 7.814, 21.207], [3.797, 2.424, 18.593], [1.295, 6.064, 20.916], [10.338, 0.95, 18.918], [5.901, 9.18, 17.887], [8.544, 7.783, 18.968], [9.097, 2.497, 18.54], [9.031, 4.322, 22.683], [3.827, 9.562, 20.721], [1.294, 2.565, 20.916], [2.566, 0.688, 19.042], [5.308, 1.039, 19.148], [2.872, 4.33, 19.037], [0.715, 6.358, 17.708], [1.185, 0.811, 17.341], [8.196, 9.933, 16.762], [10.326, 9.564, 22.312], [9.461, 5.973, 18.547], [0.976, 7.813, 22.733], [0.97, 0.817, 22.735], [5.076, 2.565, 22.312], [7.844, 4.319, 19.043], [0.974, 4.313, 22.733], [7.434, 2.512, 17.074], [3.783, 7.816, 22.675], [4.122, 9.822, 18.716], [10.325, 2.566, 22.31], [9.266, 9.622, 18.494], [6.229, 0.344, 15.341], [7.728, 9.384, 14.755], [6.55, 9.564, 20.913], [9.073, 6.067, 20.725], [5.912, 4.53, 15.238], [4.076, 6.04, 18.908], [6.936, 2.354, 14.534], [9.604, 5.474, 15.313], [6.503, 7.687, 15.228], [7.97, 7.363, 10.795], [0.383, 1.954, 14.255], [1.899, 8.64, 16.376], [1.419, 4.905, 13.972], [6.0, 6.342, 13.35], [3.554, 7.976, 18.274], [3.97, 4.319, 10.094], [4.962, 3.416, 17.272], [8.858, 4.474, 12.635]]}, "structure_after_r2SCAN": {"cell_angstrom": [10.5, 10.5, 28.0], "elements": "Si Si O O Si O O Si O Si Si Si O O O O Si Si O O O O Si O O O O O Si O Si O O O O O Si O Si O Si O O O O O O O O O Si O Si Si Si Si O Si O O O O O Si Si O O O O O O Si O O O O O O Hf O O O O O Hf O O Hf O Hf O O Hf O O O Hf Hf O Hf Hf O O Hf O O O O Hf Hf O Hf Hf Hf O O O O Hf O O O O O O O Hf O Hf Hf O O Hf O O O O Hf Hf Hf O Hf O O O Li Eu Li O Li O Li Li Eu O O O Li", "tags": "10011110111001011101001010100101101010011100011111101000111000010011101011221221211222222111112112122221121222212121111222111111212221212121112211111111111111", "positions_angstrom": [[4.888, 3.619, 15.722], [10.06, 7.42, 6.362], [2.42, 7.739, 7.5], [3.637, 8.027, 9.794], [0.802, 8.954, 11.531], [0.797, 3.333, 9.672], [7.012, 6.006, 10.36], [6.4, 3.985, 6.908], [7.057, 8.824, 12.83], [10.29, 0.982, 13.098], [7.667, 2.746, 11.06], [7.18, 6.887, 6.055], [9.618, 8.591, 7.413], [2.297, 8.541, 11.989], [2.889, 2.609, 8.424], [0.808, 9.438, 9.976], [1.265, 2.578, 11.045], [7.32, 4.591, 9.708], [6.654, 5.325, 5.965], [9.616, 8.078, 14.226], [2.307, 5.9, 5.704], [6.117, 7.909, 5.325], [3.552, 4.598, 11.55], [0.992, 3.598, 6.898], [6.366, 3.347, 10.281], [8.722, 7.001, 5.496], [10.287, 7.689, 11.706], [6.251, 1.048, 8.472], [8.091, 9.01, 7.778], [4.673, 4.742, 12.678], [3.432, 8.661, 8.35], [2.003, 1.172, 10.592], [2.427, -0.025, 15.616], [0.709, 1.144, 8.345], [8.686, 3.88, 10.409], [4.889, 4.062, 7.477], [10.64, 2.689, 15.288], [2.571, 5.163, 8.179], [4.986, 8.916, 5.95], [8.537, 6.104, 12.729], [1.602, 0.203, 9.323], [10.937, 5.805, 13.658], [0.806, 8.001, 5.458], [0.138, 6.085, 7.122], [6.625, 2.439, 6.327], [4.786, 10.281, 13.164], [7.826, 1.185, 10.663], [10.518, 1.774, 16.642], [8.868, 0.566, 13.774], [10.422, 2.17, 11.919], [3.399, 7.585, 11.313], [2.778, 10.134, 8.343], [9.905, 6.899, 13.152], [1.266, 2.675, 8.233], [3.678, 4.028, 8.544], [6.469, 0.862, 6.847], [2.863, 6.086, 11.458], [5.648, 9.338, 12.217], [7.611, 3.061, 12.612], [7.447, 4.266, 8.107], [7.717, 10.283, 6.791], [4.834, 8.659, 7.556], [3.55, 8.438, 5.263], [6.866, 0.227, 9.772], [1.484, 5.181, 6.953], [7.299, 7.582, 7.541], [2.297, 3.544, 11.899], [7.844, 9.502, 9.286], [0.407, 10.147, 12.498], [5.354, 0.035, 5.922], [4.847, 7.841, 12.068], [2.321, 7.546, 5.885], [1.116, 3.935, 15.604], [10.891, 3.785, 18.448], [4.346, 4.058, 22.613], [6.791, 7.552, 22.661], [8.358, 0.477, 18.965], [7.111, 5.8, 20.848], [8.228, 0.552, 21.128], [4.766, 0.484, 17.063], [4.39, 5.797, 20.652], [9.27, 3.345, 14.754], [8.916, 5.429, 16.797], [9.645, 9.3, 20.652], [8.229, 4.051, 21.134], [9.599, 7.552, 22.609], [4.345, 0.553, 22.604], [2.98, 7.549, 21.13], [6.786, 0.547, 22.653], [4.318, 0.074, 15.099], [4.262, 8.574, 15.636], [3.684, 4.677, 15.942], [6.965, 0.396, 17.406], [0.92, 9.151, 17.46], [9.593, 0.554, 22.605], [5.761, 10.037, 10.737], [5.554, 7.475, 16.679], [10.893, 5.8, 22.238], [2.701, 2.325, 17.28], [2.98, 4.051, 21.135], [5.644, 9.298, 22.232], [7.11, 2.302, 20.846], [1.865, 9.3, 20.85], [7.303, 4.379, 17.204], [4.782, 2.229, 14.894], [6.79, 4.047, 22.664], [6.061, 5.805, 17.659], [9.638, 2.305, 20.652], [5.642, 5.798, 22.24], [2.976, 0.552, 21.133], [4.389, 2.308, 20.654], [2.115, 4.352, 17.378], [8.231, 7.55, 21.134], [4.287, 2.154, 18.541], [1.861, 5.799, 20.843], [10.792, 0.694, 18.863], [6.322, 8.926, 17.757], [9.032, 7.527, 18.916], [9.555, 2.248, 18.48], [9.597, 4.058, 22.61], [4.393, 9.298, 20.648], [1.86, 2.3, 20.843], [3.047, 0.418, 18.988], [5.792, 0.736, 19.116], [3.365, 4.07, 18.994], [1.17, 6.094, 17.673], [1.632, 0.59, 17.338], [8.615, 9.673, 16.686], [10.892, 9.299, 22.239], [9.93, 5.714, 18.484], [1.541, 7.548, 22.66], [1.536, 0.552, 22.662], [5.642, 2.3, 22.239], [8.331, 4.057, 18.984], [1.54, 4.048, 22.66], [7.882, 2.264, 17.027], [4.349, 7.551, 22.602], [4.586, 9.55, 18.645], [10.891, 2.301, 22.237], [9.717, 9.367, 18.407], [6.601, 0.095, 15.318], [8.028, 9.144, 14.71], [7.116, 9.299, 20.84], [9.639, 5.802, 20.652], [6.344, 4.309, 15.232], [4.567, 5.776, 18.837], [7.31, 2.153, 14.524], [10.084, 5.207, 15.301], [6.856, 7.494, 15.135], [8.497, 7.031, 10.869], [0.765, 1.66, 14.202], [2.227, 8.545, 16.094], [1.93, 4.774, 14.037], [6.369, 6.179, 13.062], [4.064, 7.674, 18.308], [4.077, 4.286, 10.063], [5.429, 3.192, 17.269], [9.25, 4.193, 12.779]]}, "run_times": ["melt and quench of 2 cells with the learned potential PET-MAD, 64 runs (158 atoms): 2,385 to 8,023 s each on 4 vCPUs (AMD EPYC, Intel Xeon).", "r²SCAN relaxation in VASP, 128 runs (158 atoms): 841 to 3,343 s each on 16 vCPUs (AMD EPYC, Intel Xeon).", "HSE06 single point in VASP, 4 runs (158 atoms): 1,158 to 1,667 s each on 16 vCPUs (AMD EPYC, Intel Xeon)."]}